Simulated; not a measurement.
{"formula": "AgCuF5", "space_group": "C2/m", "property": "orbital make-up of the electronic states", "method": {"name": "r²SCAN+U+rVV10 (U = 3 eV on Cu), with Löwdin's projections of the states", "program": "our DFT code", "known_error": "In our tests on eleven compounds of Cr to Ni, VASP's U, which acts on other orbitals than our DFT code's, gave the d states 1 to 9 points more of the valence edge, in one made the lowest empty state another band's, and moved the d states' centre up by up to 0.4 eV and the anion's p down by up to 0.6 in the five where those were compared, while another choice of orbitals often changes a share by 10 to 60% of itself."}, "notes": ["Our DFT code projects the states on free atoms' orbitals, made orthogonal by Löwdin's method, and our own script averages over energy, so counts and shares are approximate.", "A shell's centre is the mean energy of the middle 80% of its filled states, over all its element's atoms, and its marks are the means around their 10% and 90% points. Its count includes its share of the bonds, so a formally empty shell has one too.", "What a shell has below the lowest energy that is counted, as in the 2s bands of N, O and F, is left out, so its count can be short.", "Energies are from the valence-band top, and states are counted down to −12 eV. A shell may have gaps between its marks, so its centre is a mean and needn't be a level. Weight in a distant band can pull a mark far out, and the centre too.", "The U lowers the filled states of the shell that it acts on and raises the empty ones, so these figures depend on its size.", "The shares of the highest filled and the lowest empty state are means over any states that are degenerate with them. Those within 0.3 eV can differ, since a flatter band nearby can outweigh that state.", "The rest of the states lies in shells that aren't named, such as most elements' outer s, or in no orbital, as between the atoms. Most metals' empty p shells aren't projected on, so their neighbours' counts and shares take in part of that weight.", "The remaining notes are on the crystal's structure and ground state.", "r²SCAN+U+rVV10 can choose the wrong magnetic order, or give one to a crystal that really has none.", "Where Cu is beyond divalent, the gap and the moments can be false: r²SCAN with a U gave both to LaCuO₃, whose films are paramagnetic metals (Wang et al., arXiv:2504.07369, 2025).", "With a U, an order of the d orbitals can distort a crystal far more than it really does."], "caution": "The crystal's structure or ground state is in some doubt; see the notes after the results.", "structure": {"cell": {"a": 10.616, "b": 5.586, "c": 7.148, "beta": 110.71}, "sites": [["Ag", "4i", 0.3634, 0, 0.1817], ["Cu", "2a", 0, 0, 0], ["Cu", "2c", 0, 0, 0.5], ["F", "4i", 0.0634, 0, 0.2825], ["F", "8j", 0.1291, 0.2403, 0.6152], ["F", "8j", 0.1298, 0.2389, 0.0187]], "relaxed_in": "r²SCAN+U+rVV10 (U = 3 eV on Cu)", "starting_structure": "a calculated one from the Alexandria database"}, "values": {"filled_shells": {"Ag 4d": {"electrons_per_atom": 9.2, "centre_eV": -2.78, "lower_mark_eV": -5.3, "upper_mark_eV": -1.2}, "Cu 3d": {"electrons_per_atom": 8.7, "centre_eV": -5.7, "lower_mark_eV": -7.6, "upper_mark_eV": -2.7}, "F 2p": {"electrons_per_atom": 5.6, "centre_eV": -3.4, "lower_mark_eV": -6.0, "upper_mark_eV": -1.6}}, "shares_within_0.3_eV_of_the_valence_band_top_percent": {"F 2p": 50, "Ag 4d": 42, "Cu 3d": 6, "the rest": 3}, "shares_within_0.3_eV_of_the_conduction_band_bottom_percent": {"Cu 3d": 66, "F 2p": 29, "Ag 4d": 1, "the rest": 4}, "shares_of_the_highest_filled_state_percent": {"F 2p": 52, "Ag 4d": 46, "the rest": 2}, "shares_of_the_lowest_empty_state_percent": {"Cu 3d": 68, "F 2p": 27, "Ag 4d": 1, "the rest": 5}, "other_spins_edge_below_the_valence_band_top_eV": 0.95, "other_spins_edge_above_the_conduction_band_bottom_eV": 0.58, "top_and_bottom_have_opposite_spins": false}, "ground_state": {"method": "r²SCAN+U+rVV10", "program": "our DFT code", "energy_above_hull_meV_per_atom": 42, "magnetic_order": "ferrimagnetic"}, "notes_on_the_results": {"notes": ["The remaining notes are on the crystal's structure and ground state.", "The crystal's relaxation began in space group Cmcm with 14 atoms in the primitive cell, and didn't keep that symmetry.", "Another structure of this formula, one built by analogy with a form of CuAuF₅, in space group P-1, lies 33 meV per atom below the crystal.", "The electrons with a U may settle in several states, and this is the lowest that a search found in this cell.", "The crystal has moments on Ag, which has no U, and in our tests on such compounds so narrow a gap in r²SCAN+U+rVV10 was typically a seventh of HSE06's."]}, "run_times": {"this_property": ["Our DFT code, r²SCAN+U+rVV10 single point with density of states (28 atoms, 90 k-points, 480-point k-mesh for the density of states, spin-polarised): 3.3 min on 16 vCPUs (AMD EPYC)."]}}